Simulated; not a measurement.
{"formula": "Y3Ga5O12", "space_group": "Ia-3d", "property": "the elastic constants, and the bulk, shear and Young's moduli", "method": {"name": "small strains, starting from the crystal as relaxed in optB86b-vdW", "program": "VASP 6.6.1", "run_in": "optB86b-vdW", "as_run": ["VASP strained the relaxed crystal, in optB86b-vdW."], "in_general": "The cell is strained slightly along each independent direction, its atoms are relaxed, and the elastic constants are read from the stresses, in the ground state's own method and magnetic order. The moduli are Hill's means for a dense polycrystal at 0 K. They say how a perfect crystal gives at first, and nothing of when it yields or breaks. Our DFT code, VASP or ABINIT gives the forces and stresses, and our own scripts fit the constants to them. Outside our DFT code they also relax the atoms, and they correct VASP's stress for its cutoff."}, "notes": ["VASP strained the relaxed crystal, in optB86b-vdW."], "structure": {"cell": {"a": 12.334}, "sites": [["Y", "24c", 0.125, 0, 0.25], ["Ga", "16a", 0, 0, 0], ["Ga", "24d", 0.375, 0, 0.25], ["O", "96h", 0.027, 0.0565, 0.6502]], "relaxed_in": "optB86b-vdW", "starting_structure": "a measured one from the Crystallography Open Database"}, "values": {"bulk_modulus_in_GPa": 165, "shear_modulus_in_GPa": 83, "Young's_modulus_in_GPa": 214}, "notes_on_the_results": {"notes": ["Elastic constants in GPa (atoms relaxed under strains of about 1%): C₁₁ = 268, C₁₂ = 113, C₄₄ = 87.2.", "A polycrystal, by Hill's mean: bulk modulus 165 GPa, shear modulus 83.2 GPa, Young's modulus 214 GPa, Poisson's ratio 0.28."]}, "run_times": {"this_calculation": ["The learned potential PET-OMat, finite-difference Hessian to precondition DFT's relaxation, 2 runs (80 atoms): 22 to 23 s each on 4 vCPUs (AMD EPYC).", "VASP, optB86b-vdW relaxation in a fixed cell for the elastic constants, 2 runs (80 atoms, 3×3×3 k-mesh, 8 steps): 1.9 to 2.1 h each on 32 vCPUs.", "Together these used 130 vCPU-hours."]}}